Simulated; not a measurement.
{"formula": "Cs2Rb3NpO6", "space_group": "C2/m", "property": "electric field gradients and quadrupole couplings", "method": {"name": "r²SCAN", "program": "dft", "known_error": "In our tests on 74 crystals, 83 quadrupole couplings of various elements lay typically 10% from the measured ones, and within 25% four times in five, though small ones can be far off."}, "notes": ["The gradients are for atoms at rest. Vzz is the tensor's principal value of largest size. A coupling is the size of eQVzz/h, for the isotope's tabulated quadrupole moment Q (Stone, IAEA, INDC(NDS)-0833, 2021). A site's number counts its element's sites in the structure's order. The gradients are calculated with harder PAW data than usual, which can change the gradients at elements other than Np by about a tenth.", "Spin–orbit coupling is left out, which can move the gradients at and beside Np. In our tests it moved some heavy elements' by next to nothing, and Bi's in Bi₂Se₃ by over half.", "The remaining notes are on the crystal's structure and ground state.", "Where empty 5f levels set the gap, that in r²SCAN can be far narrower than a hybrid functional's, and we haven't tested it against measurement.", "With spin–orbit coupling a gap in r²SCAN is usually too narrow, so it needn't be nearer the real one than the gap without."], "structure": {"cell": {"a": 7.081, "b": 12.206, "c": 6.617, "beta": 111.56}, "sites": [["Cs", "4g", 0, 0.1672, 0], ["Rb", "2c", 0, 0, 0.5], ["Rb", "4h", 0, 0.3399, 0.5], ["Np", "2b", 0, 0.5, 0], ["O", "4i", 0.3292, 0, 0.188], ["O", "8j", 0.1814, 0.3828, 0.1957]], "relaxed_in": "r²SCAN", "starting_structure": "a calculated one from the Alexandria database"}, "values": {"sites": {"Cs": {"Vzz_1e21_V_per_m2": 19.3, "asymmetry": 0.1, "isotope": "133Cs", "quadrupole_coupling_size_MHz": 1.6, "highest_NQR_line_MHz": 0.343}, "Rb1": {"Vzz_1e21_V_per_m2": -15.9, "asymmetry": 0.54, "isotope": "87Rb", "quadrupole_coupling_size_MHz": 51.4, "highest_NQR_line_MHz": 26.9}, "Rb2": {"Vzz_1e21_V_per_m2": -8.9, "asymmetry": 0.44, "isotope": "87Rb", "quadrupole_coupling_size_MHz": 28.7, "highest_NQR_line_MHz": 14.8}, "Np": {"Vzz_1e21_V_per_m2": -5.69, "asymmetry": 0.08, "Vzz_axis": "at 64° to its shortest bond (to O)"}, "O1": {"Vzz_1e21_V_per_m2": 3.59, "asymmetry": 0.12, "isotope": "17O", "quadrupole_coupling_size_MHz": 2.22, "highest_NQR_line_MHz": 0.664}, "O2": {"Vzz_1e21_V_per_m2": 3.68, "asymmetry": 0.06, "isotope": "17O", "quadrupole_coupling_size_MHz": 2.28, "highest_NQR_line_MHz": 0.683}}}, "ground_state": {"method": "r²SCAN", "program": "dft", "energy_above_hull_meV_per_atom": 13, "magnetic_order": "none"}, "run_times": {"this_property": ["r²SCAN single point with electric field gradients (12 atoms, 135 k-points, 800 eV cutoff): 43 s on 4 vCPUs (AMD EPYC)."]}}